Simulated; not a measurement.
{"formula": "Rb3Mn2SnF9", "space_group": "P-3m1", "property": "Mössbauer parameters", "of": {"nucleus": "119Sn"}, "method": {"name": "r²SCAN", "program": "dft", "known_error": "In our tests its isomer shifts missed 27 measured ones by 0.12 mm/s on average, and its splittings were typically a quarter off, and too large for tin(II)."}, "notes": ["The parameters are for atoms at rest. Velocities are for the γ ray of 23.87 keV. They are calculated without the U, on the structure and in the magnetic order that r²SCAN+U gave. The splitting has the sign of eQVzz, for the excited level's tabulated quadrupole moment Q of −132 mb (Stone, IAEA, INDC(NDS)-0833, 2021).", "The hyperfine field rests on the calculated magnetic order, leaves out its orbital and dipolar parts, and isn't given as a value. At Sb in Pd₂MnSb it was 15% too large (Phys. Rev. C 13, OSTI 7362589).", "The isomer shift is against CaSnO₃ or SnO₂, from the density at the nucleus by a straight line that is fitted to the measured shifts of 27 sites. How well it ranks similar crystals hasn't been tested.", "Spin–orbit coupling is left out, which can move the gradients at and beside Sn. In our tests it moved some heavy elements' by next to nothing, and Bi's in Bi₂Se₃ by over half.", "The gradients are those of the magnetic state, whose order, uneven filling of the orbitals or slight distortion can give a site a gradient or an asymmetry that the structure's symmetry forbids.", "The remaining notes are on the crystal's structure and ground state.", "In our tests on five chlorides and bromides, the gap in r²SCAN with a U was up to 1.5 eV too narrow. We have tested no fluoride, whose gap may be several eV too narrow.", "r²SCAN+U can choose the wrong magnetic order, or give one to a crystal that really has none."], "caution": "The crystal's structure or ground state is in some doubt; see the notes after the results.", "values": {"sites": {"Sn": {"isomer_shift_mm_per_s": 4.48, "quadrupole_splitting_mm_per_s": 0.11, "Vzz_1e21_V_per_m2": -1.33, "asymmetry": 0, "Vzz_axis": "along c", "contact_hyperfine_field_T": null}}}, "structure": {"cell": {"a": 6.176, "c": 7.66}, "sites": [["Rb", "1a", 0, 0, 0], ["Rb", "2d", "1/3", "2/3", 0.3249], ["Mn", "2d", "1/3", "2/3", 0.8473], ["Sn", "1b", 0, 0, 0.5], ["F", "3e", 0.5, 0, 0], ["F", "6i", 0.1749, 0.8251, 0.6844]], "relaxed_in": "r²SCAN+U (U = 1.7 eV on Mn)", "starting_structure": "a calculated one from the Alexandria database"}, "ground_state": {"method": "r²SCAN+U", "program": "dft", "energy_above_hull_meV_per_atom": 61, "magnetic_order": "antiferromagnetic"}, "notes_on_the_results": {"notes": ["At Sn the calculation gives a contact hyperfine field of zero.", "By Löwdin's projections, Sn's valence shell holds 1.85 s and 1.02 p electrons, of which the p orbital along the axis of Vzz holds 0.35 electrons, and the two across it 0.34 each on average. These counts move charge from anions to cations, so they compare only between sites with like neighbours, and to about 0.03 electron. In our tests an imbalance of under 0.2 electron followed the gradient poorly. In a few test crystals an s electron was worth about +3.6 mm/s of shift, and a p electron −0.4.", "The remaining notes are on the crystal's structure and ground state.", "In rougher runs, whose k-points may differ, another magnetic order lies only 0.8 meV per Mn above the one that is given, and has a gap in r²SCAN+U that is about 0.5 eV narrower."]}, "run_times": {"this_property": ["r²SCAN single point, 2 runs (15 atoms, spin-polarised): 6 s (36 k-points) and 17 s (144 k-points) on 4 vCPUs (AMD EPYC).", "r²SCAN single point with electric field gradients (15 atoms, 144 k-points, spin-polarised): 37 s on 4 vCPUs (AMD EPYC).", "r²SCAN single point (15 atoms, 144 k-points, spin-polarised): 37 s on 4 vCPUs (AMD EPYC).", "Together these used 6.5 vCPU-minutes."]}}